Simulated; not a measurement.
{"formula": "CaIrZn", "space_group": "C2/m", "property": "Bader charges", "method": {"name": "r²SCAN, with Bader's analysis of the density", "program": "our DFT code", "known_error": "In our tests on over 100 crystals, our DFT code's and VASP's mean charges of an element differed by 0.01 e in the median, and by about 0.3 e at most, in perchlorates, where our DFT code's match a calculation with all the electrons."}, "notes": ["A Bader charge is not an oxidation state: in a salt it's usually smaller, and in an alloy it also counts how the atoms share the space.", "Our own script averages the atoms' charges, and gives any maximum of the density on a bond between two like atoms of a non-metal or metalloid to those atoms.", "Electrons between the atoms, as in an electride, count as an atom's unless the density has a maximum there.", "The values leave out spin–orbit coupling."], "structure": {"cell": {"a": 10.49, "b": 4.207, "c": 7.127, "beta": 128.32}, "sites": [["Ca", "4i", 0.0723, 0, 0.3168], ["Ir", "4i", 0.3602, 0, 0.3126], ["Zn", "4i", 0.2912, 0, 0.8995]], "relaxed_in": "r²SCAN", "starting_structure": "a calculated one, made by putting other elements into a structure from the Materials Project or the Crystallography Open Database and relaxing it with the learned potential PET-OMat"}, "values": {"mean_charges_e": {"Ca": 1.39, "Ir": -1.39, "Zn": 0.0}, "mean_basin_volumes_Å3": {"Ca": 14.1, "Ir": 28.3, "Zn": 19.2}}, "ground_state": {"method": "r²SCAN", "program": "our DFT code", "energy_above_hull_meV_per_atom": 58, "magnetic_order": "none"}, "notes_on_the_results": {"notes": ["The remaining notes are on the crystal's structure and ground state.", "Another structure of this formula, one from Alexandria in space group Imma, lies 34 meV per atom below the crystal."]}, "run_times": {"this_property": ["Our DFT code, r²SCAN single point with Bader charges (6 atoms, 720 k-points): 29 s on 4 vCPUs (AMD EPYC)."]}}